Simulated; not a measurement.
{"series": "Permittivity and gap: perovskite BaTiO₃ with 2 La for Ba and 2 M for Ti in 8 formula units, with its cations in a quasi-random order, stress-free", "what_changes": "M", "about": "These values are gathered from the members' own records, and the series may have further members that aren't given here. A pair of members is compared in the methods that have both. The methods disagree on it if two put it in opposite orders, each by more than any stated margin, and it's otherwise too close to tell if one is within that margin. Signs are counted likewise. A percentage is null where the mean size is within the margin. Agreement between methods doesn't show that they're right.", "quantities": [{"quantity": "1000 over the mean static permittivity", "methods_and_checks": ["DFT in VASP at 0 K, in small ordered cells, from structures that the learned potential PET-MAD proposed. Each functional has its own relaxations. A ferroelectric cell's permittivity is that of one frozen domain. So a dopant or strain that makes it more polar can lower it here, and yet raise it at room temperature, by bringing the Curie point nearer. No such permittivity has a check against measurements. Of the checks against measurements that bear on such cells, r²SCAN+rVV10 passed 2 and missed 3, as the members' records say. It missed the check of changes with doping and alloying. A doped cell is one arrangement in one shape of cell, either of which can decide the sign of a change."], "members": [{"member": "Ga", "note": "As the cell repeats, its added La and Ga atoms form endless rows of sites under 4 Å apart. By formal charges, its ions' shifts give a polarisation in µC/cm² of 12.1 in r²SCAN+rVV10, 13 in PBEsol and 8.7 in the LDA. Its own record lists a doubt.", "r²SCAN+rVV10": 8.5, "PBEsol": 7.5, "LDA": 5.2}, {"member": "Sc", "note": "As the cell repeats, its added La and Sc atoms form endless rows of sites under 4 Å apart. By formal charges, its ions' shifts give a polarisation in µC/cm² of 21.1 in r²SCAN+rVV10, 22.8 in PBEsol and 19.4 in the LDA. Its own record lists a doubt.", "r²SCAN+rVV10": 18.4, "PBEsol": 16.6, "LDA": 12.6}], "agreement": {"margin": 0.4, "all methods": {"on_each_member's_sign": {"agree": 2, "disagree": 0}, "on_each_pair's_order": {"agree": 1, "disagree": 0}}, "PBEsol against r²SCAN+rVV10": {"on_each_member's_sign": {"agree": 2, "disagree": 0}, "on_each_pair's_order": {"agree": 1, "disagree": 0}, "mean_difference": -1.4, "mean_absolute_difference_as_percent_of_the_mean_size": 10.4, "mean_absolute_difference_in_changes_between_members_as_percent_of_their_mean_size": 8.1}, "LDA against r²SCAN+rVV10": {"on_each_member's_sign": {"agree": 2, "disagree": 0}, "on_each_pair's_order": {"agree": 1, "disagree": 0}, "mean_difference": -4.55, "mean_absolute_difference_as_percent_of_the_mean_size": 33.8, "mean_absolute_difference_in_changes_between_members_as_percent_of_their_mean_size": 25.3}}}, {"quantity": "the permittivity between fields of ±1 MV/cm along the most polarisable axis", "methods_and_checks": ["DFT in VASP at 0 K, in small ordered cells, from structures that the learned potential PET-MAD proposed. Each functional has its own relaxations. Of the checks against measurements that bear on such cells, r²SCAN+rVV10 passed none and missed 1, as the members' records say. A doped cell is one arrangement in one shape of cell, either of which can decide the sign of a change."], "members": [{"member": "Ga", "note": "As the cell repeats, its added La and Ga atoms form endless rows of sites under 4 Å apart. The field switches it in every functional. Its own record lists a doubt.", "r²SCAN+rVV10": 183.0, "PBEsol": 192.0, "LDA": 167.0}, {"member": "Sc", "note": "As the cell repeats, its added La and Sc atoms form endless rows of sites under 4 Å apart. The field switches it in PBEsol and the LDA. Its own record lists a doubt.", "r²SCAN+rVV10": 75.1, "PBEsol": 277.0, "LDA": 230.0}], "agreement": {"margin": 5.0, "all methods": {"on_each_member's_sign": {"agree": 2, "disagree": 0}, "on_each_pair's_order": {"agree": 0, "disagree": 1}}, "PBEsol against r²SCAN+rVV10": {"on_each_member's_sign": {"agree": 2, "disagree": 0}, "on_each_pair's_order": {"agree": 0, "disagree": 1}, "mean_difference": 105.0, "mean_absolute_difference_as_percent_of_the_mean_size": 81.7, "mean_absolute_difference_in_changes_between_members_as_percent_of_their_mean_size": 178.8}, "LDA against r²SCAN+rVV10": {"on_each_member's_sign": {"agree": 2, "disagree": 0}, "on_each_pair's_order": {"agree": 0, "disagree": 1}, "mean_difference": 69.5, "mean_absolute_difference_as_percent_of_the_mean_size": 66.2, "mean_absolute_difference_in_changes_between_members_as_percent_of_their_mean_size": 158.4}}}, {"quantity": "the gap, in eV", "methods_and_checks": ["DFT in VASP at 0 K, in small ordered cells, from structures that the learned potential PET-MAD proposed. Each functional has its own relaxations, but for the hybrids and any G₀W₀, which are on the r²SCAN+rVV10 structures. Of the checks against measurements that bear on such cells, HSE06 passed 1 and missed none, as the members' records say. A doped cell is one arrangement in one shape of cell, either of which can decide the sign of a change."], "members": [{"member": "Ga", "note": "As the cell repeats, its added La and Ga atoms form endless rows of sites under 4 Å apart. Its own record lists a doubt.", "r²SCAN+rVV10": 2.48, "PBEsol": 2.12, "LDA": 1.95, "HSE06": 3.61, "dielectric-dependent hybrid": 3.61}, {"member": "Sc", "note": "As the cell repeats, its added La and Sc atoms form endless rows of sites under 4 Å apart. Its own record lists a doubt.", "r²SCAN+rVV10": 2.76, "PBEsol": 2.39, "LDA": 2.21, "HSE06": 3.89, "dielectric-dependent hybrid": 3.95}], "agreement": {"margin": 0.02, "all methods": {"on_each_member's_sign": {"agree": 2, "disagree": 0}, "on_each_pair's_order": {"agree": 1, "disagree": 0}}, "PBEsol against r²SCAN+rVV10": {"on_each_member's_sign": {"agree": 2, "disagree": 0}, "on_each_pair's_order": {"agree": 1, "disagree": 0}, "mean_difference": -0.365, "mean_absolute_difference_as_percent_of_the_mean_size": 13.9, "mean_absolute_difference_in_changes_between_members_as_percent_of_their_mean_size": 3.6}, "LDA against r²SCAN+rVV10": {"on_each_member's_sign": {"agree": 2, "disagree": 0}, "on_each_pair's_order": {"agree": 1, "disagree": 0}, "mean_difference": -0.54, "mean_absolute_difference_as_percent_of_the_mean_size": 20.6, "mean_absolute_difference_in_changes_between_members_as_percent_of_their_mean_size": 7.1}, "HSE06 against r²SCAN+rVV10": {"on_each_member's_sign": {"agree": 2, "disagree": 0}, "on_each_pair's_order": {"agree": 1, "disagree": 0}, "mean_difference": 1.13, "mean_absolute_difference_as_percent_of_the_mean_size": 43.1, "mean_absolute_difference_in_changes_between_members_as_percent_of_their_mean_size": 0.0}, "dielectric-dependent hybrid against r²SCAN+rVV10": {"on_each_member's_sign": {"agree": 2, "disagree": 0}, "on_each_pair's_order": {"agree": 1, "disagree": 0}, "mean_difference": 1.16, "mean_absolute_difference_as_percent_of_the_mean_size": 44.3, "mean_absolute_difference_in_changes_between_members_as_percent_of_their_mean_size": 21.4}}}]}